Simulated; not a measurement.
{"formula": "Cr4AlSi", "space_group": "P4/mmm", "property": "electric field gradients and quadrupole couplings", "method": {"name": "r²SCAN", "program": "dft", "known_error": "In our tests on 74 crystals, none a known magnet or with a U, 83 quadrupole couplings lay typically 10% from the measured ones, but small ones can be far off, and in four salts with nearly degenerate d orbitals Fe's Mössbauer splittings were mostly 1.6 to 3 times too large."}, "notes": ["The gradients are for atoms at rest. Vzz is the tensor's principal value of largest size. A coupling is the size of eQVzz/h, for the isotope's tabulated quadrupole moment Q (Stone, IAEA, INDC(NDS)-0833, 2021). A site's number counts its element's sites in the structure's order.", "The gradients are those of the magnetic state, whose order, uneven filling of the orbitals or slight distortion can give a site a gradient or an asymmetry that the structure's symmetry forbids. Where it makes a site's atoms differ, the largest is given. An NQR line leaves out the hyperfine field of that order, which would split it.", "The remaining notes are on the crystal's structure and ground state.", "r²SCAN puts the magnetic metals Cr, Fe and Co too low in energy beside many of their compounds, so one that has been made can seem unstable, most of all where that element is among its competing phases.", "r²SCAN can give a metal moments that are too large, or that the real one lacks, and can choose the wrong order."], "caution": "Some of these results are doubtful; see the notes after them.", "values": {"sites": {"Cr1": {"Vzz_1e21_V_per_m2": -5.43, "asymmetry": 0.0, "isotope": "53Cr", "quadrupole_coupling_size_MHz": 19.7, "highest_NQR_line_MHz": 9.84}, "Cr2": {"Vzz_1e21_V_per_m2": -0.38, "asymmetry": 0.0, "isotope": "53Cr", "quadrupole_coupling_size_MHz": 1.39, "highest_NQR_line_MHz": 0.696}, "Al": {"Vzz_1e21_V_per_m2": -0.66, "asymmetry": 0.0, "Vzz_axis": "along c (towards a neighbouring Cr)", "isotope": "27Al", "quadrupole_coupling_size_MHz": 2.33, "highest_NQR_line_MHz": 0.698}, "Si": {"Vzz_1e21_V_per_m2": -1.61, "asymmetry": 0.0}}}, "structure": {"cell": {"a": 2.99, "c": 8.419}, "sites": [["Cr", "2g", 0, 0, 0.3394], ["Cr", "2h", 0.5, 0.5, 0.1818], ["Al", "1a", 0, 0, 0], ["Si", "1d", 0.5, 0.5, 0.5]], "relaxed_in": "r²SCAN", "starting_structure": "a calculated one from the Open Quantum Materials Database"}, "ground_state": {"method": "r²SCAN", "program": "dft", "energy_above_hull_meV_per_atom": 87, "magnetic_order": "ferrimagnetic"}, "notes_on_the_results": {"notes": ["By Löwdin's projections, Al's p orbital along the axis of Vzz holds 0.89 electrons, and the two across it 0.79 each on average. These counts move charge from anions to cations, so they compare only between sites with like neighbours, and to about 0.03 electron. In our tests an imbalance of under 0.2 electron followed the gradient poorly.", "At Cr1, Cr2 and Si, a coarser mesh of k-points may change the gradient by up to a quarter, or by 0.04 × 10²¹ V/m² where it is small."]}, "run_times": {"this_property": ["r²SCAN single point with electric field gradients, 2 runs (6 atoms, spin-polarised): 30 s (2,420 k-points) and 42 s (5,054 k-points) on 16 vCPUs.", "r²SCAN single point (6 atoms, 1,152 k-points, spin-polarised): 78 s on 4 vCPUs (Intel Xeon).", "Together these used 24 vCPU-minutes."]}}